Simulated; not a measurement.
{"fragment": "Hf(CH3)(NH3)Cp2", "formula": "HfC11H16N", "abbreviations": {"Cp": "cyclopentadienyl, C5H5"}, "face": "HfN(100)", "about": "Part of a network of reactions for the thermal atomic layer deposition of HfN on itself. The slab was cut from the crystal at rev-vdW-DF2's lattice (a = 4.529 Å), and is 6.9 Å thick, with its lowest 50% of atoms held and Hf and N outermost. In rev-vdW-DF2 it had the lowest surface energy of 6 endings with the film's own formula, of 6 low-index faces that aren't polar, each in its smallest cell. In rev-vdW-DF2's tests of this slab with Cl, CO and an adatom, a finer k-mesh than the energies' moved an energy of adsorption by up to 0.02 eV (1.1%), a wider cell (where the site was the same) by 0.01 eV (0.6%), and more held layers by 0.07 eV (3.0%), where the percentages are of those energies' mean size. Its low work function can bring the program's warning of density in the vacuum, but 7.5 Å more vacuum moved the energies of NH₃, NH₂ and Br by at most 0.001 eV (0.1% of their binding). Vibrations are taken on a rigid slab, so by the reduced mass the stretch of a bond to one of its N, other than H's, can be a quarter or more too low.", "method": "Plane-wave PAW DFT. rev-vdW-DF2 made the structures and vibrations, from starts that learned potentials proposed, and r²SCAN+rVV10, optB88-vdW and RPBE are single points on those structures. optB88-vdW is close kin to rev-vdW-DF2, so their agreement shows little, and RPBE has no dispersion, so it binds large fragments too weakly. A star marks what is adsorbed. Each fragment is alone in its cell on a clean face, where a film that grows is crowded and rough. Energies are electronic, with no zero-point energy unless they say so. The slab is Hf60N60, with its lowest 60 atoms held, in a cell of 1.54 nm² by 27.5 Å, with a dipole correction. Its k-mesh is 2×2 shifted for structures and 3×3 shifted for energies, which are extrapolated from a Gaussian smearing of 0.2 eV. Each energy had a search for lower electronic states. rev-vdW-DF2's also tested for a magnet, and the other methods have spin only where it found one. Free molecules and solids were relaxed in rev-vdW-DF2 too, in cells and meshes of their own, and each method has one cutoff for them and the slab. Atoms count as bonded within 1.22 times the sum of their covalent radii plus 0.1 Å, and hollows of different stacking aren't told apart. Wavenumbers are with the slab held still, so by the reduced mass the stretch of a bond to one of its atoms is too low, by up to about half where that atom is much the lighter.", "search": "The learned potential PET-MAD relaxed 112 starts, which were made by docking it at random sites. It then tried 96 changes to the lowest. Another learned potential relaxed 144 more starts. DFT relaxed 4 of the proposed structures.", "known_errors": ["Against 9 binding energies of H, O and small molecules on Ru, Rh and Ir, derived from measurements, the mean absolute error was 0.33 eV (29% of the mean size) in rev-vdW-DF2, 0.49 (43%) in r²SCAN+rVV10, 0.33 (29%) in optB88-vdW and 0.29 (25%) in RPBE. In rev-vdW-DF2, all of them were too strong. RPBE's error is mostly that of NH₃ and two alkanes, which it binds too weakly or not at all. In rev-vdW-DF2, 7 differences between them of over 0.2 eV (0.61 on average) were 25% off, and 100% had the right sign. So rev-vdW-DF2 missed our pass mark (0.2 eV and 25%, with differences under 50% off and 85% right in sign). Trends between faces are barely tested. No measured case had a halogen, a precursor or a large ligand, or was on Mo or a compound.", "In all 26 whole reactions that were checked against tabulated enthalpies (of metal halides, carbonyls and RuO₄), all four methods put the way from the gaseous precursor to the film too far uphill, by a mean 1.6 to 1.9 eV a molecule (47% to 57% of the mean size). Their spread doesn't show this error, and how it's shared among the steps is unknown.", "A random 75 early fragments were searched again, about three times as hard and from another seed. In rev-vdW-DF2 that found a state over 0.1 eV lower (3% of a mean formation energy) in 6 of them, by at most 0.8 eV. The larger ones among them had had about 50 to 65 starts on PET-MAD, where later ones have 112."], "first_starts_that_became_something_else_on_PET-MAD": {"Hf(CH3)Cp2* + NH3*": 18, "Hf(NH3)Cp2* + CH3*": 4}, "formation_energy_eV": {"reaction": "Hf(solid) + 11 CH4(g) + NH3(g) → Hf(CH3)(NH3)Cp2* + 15.5 H2(g)", "r²SCAN+rVV10": 10.22, "optB88-vdW": 9.03, "RPBE": 12.68, "signs": "agree"}, "in_rev-vdW-DF2": {"bonded": "C to 1 Hf (×3)", "bonds_to_the_slab_Å": {"C6–Hf(s)": [2.63], "C12–Hf(s)": [2.85], "C14–Hf(s)": [2.38]}, "own_bonds_Å": {"Hf1–C2": 2.32, "Hf1–C6": 2.39, "Hf1–C8": 2.46, "C6–C8": 1.45, "Hf1–C10": 2.47, "C8–C10": 1.41, "Hf1–C12": 2.35, "C10–C12": 1.45, "Hf1–C14": 2.38, "C6–C14": 1.54, "C12–C14": 1.52, "Hf1–H15": 2.16, "C14–H15": 1.17, "Hf1–C16": 2.46, "Hf1–C18": 2.48, "C16–C18": 1.43, "Hf1–C20": 2.53, "C18–C20": 1.42, "Hf1–C22": 2.51, "C20–C22": 1.41, "Hf1–C24": 2.47, "C16–C24": 1.42, "C22–C24": 1.43, "Hf1–N26": 2.37}, "bader_charge_e": -0.65, "bader_charges_e": {"Hf1": 1.95, "C2": -0.41, "C6": -0.38, "C8": -0.18, "C10": -0.21, "C12": -0.33, "C14": -0.39, "C16": -0.15, "C18": -0.17, "C20": -0.11, "C22": -0.16, "C24": -0.18, "N26": -1.06}, "work_function_eV": {"clean": 2.87, "with_it": 2.69}, "d_band_centre_of_the_bonded_atoms_when_clean_eV": 1.44, "largest_move_of_a_slab_atom_Å": 0.22, "wavenumbers_cm-1": "27 35 53 63 74 77 94 119 128 162 182 195 198 213 262 268 285 300 312 323 361 411 428 475 552 559 578 599 603 619 621 631 678 739 750 759 765 786 788 827 833 834 864 876 881 922 975 993 999 1006 1017 1045 1056 1058 1112 1144 1159 1195 1214 1245 1280 1331 1348 1361 1400 1413 1418 1420 1423 1590 1608 2282 2870 2928 2963 3043 3072 3100 3118 3130 3133 3139 3151 3160 3299 3383 3440", "poses_and_their_eV_above_it_on_the_structures_mesh": [["C to 1 Hf (×3)", 0.0], ["C to 1 Hf (×2)", 0.08], ["C to 1 Hf (×2); H to 1 Hf", 0.22], ["C to 1 Hf; H to 1 Hf", 0.31]], "structure_Å": "Hf1 0.00 0.00 4.45; C2 2.12 0.18 5.37; H3 2.90 -0.21 4.68; H4 2.21 -0.42 6.30; H5 2.44 1.20 5.64; C6 1.03 -0.42 2.34; H7 1.74 -1.24 2.51; C8 1.35 0.97 2.63; H9 2.34 1.36 2.82; C10 0.15 1.71 2.67; H11 0.07 2.77 2.90; C12 -0.96 0.81 2.46; H13 -2.02 1.09 2.54; C14 -0.49 -0.61 2.20; H15 -0.93 -1.32 3.02; C16 -2.11 0.97 5.28; H17 -2.84 1.38 4.59; C18 -1.06 1.69 5.93; H19 -0.83 2.74 5.80; C20 -0.40 0.80 6.82; H21 0.45 1.04 7.45; C22 -1.01 -0.47 6.70; H23 -0.73 -1.36 7.25; C24 -2.07 -0.38 5.75; H25 -2.77 -1.17 5.47; N26 0.59 -2.28 4.75; H27 -0.08 -2.83 5.29; H28 0.71 -2.78 3.85; H29 1.50 -2.32 5.24; Hf(s) 2.06 -0.57 -0.07; Hf(s) -1.78 1.74 -0.10; Hf(s) -1.03 -1.36 0.00"}, "run_times": ["a search for a fragment's poses with the learned potential PET-MAD (149 atoms): 1,833 s on 16 vCPUs (Intel Xeon).", "relaxations with a learned potential, and not DFT (149 atoms): 57 s on one shared H100.", "rev-vdW-DF2 relaxation of a slab, 5 runs (120 to 149 atoms): 125 to 5,043 s each on 16 vCPUs (AMD EPYC, Intel Xeon).", "a run of the DFT code that needed more memory, 3 runs (120 to 149 atoms): 288 to 367 s each on 16 vCPUs (AMD EPYC, Intel Xeon).", "rev-vdW-DF2 single point on a slab, with a search for lower electronic states, 3 runs (120 to 149 atoms): 579 to 1,102 s each on 32 vCPUs (AMD EPYC, Intel Xeon).", "r²SCAN+rVV10 single point on a slab, with a search for lower electronic states, 2 runs (120 to 149 atoms): 543 to 994 s each on 16 vCPUs (AMD EPYC, Intel Xeon).", "optB88-vdW single point on a slab, with a search for lower electronic states, 2 runs (120 to 149 atoms): 323 to 376 s each on 16 vCPUs (AMD EPYC, Intel Xeon).", "RPBE single point on a slab, with a search for lower electronic states, 2 runs (120 to 149 atoms): 226 to 251 s each on 16 vCPUs (AMD EPYC, Intel Xeon).", "rev-vdW-DF2 single point on a slab, with a search for lower electronic states (120 atoms): 122 s on 16 vCPUs (AMD EPYC).", "rev-vdW-DF2 force constants of an adsorbate by finite differences in the DFT code, 5 runs (149 atoms): 1,363 to 4,142 s each on 16 vCPUs (AMD EPYC, Intel Xeon)."]}